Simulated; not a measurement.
{"formula": "Pt6In5B2", "space_group": "P-62m", "property": "electric field gradients and quadrupole couplings", "method": {"name": "r²SCAN", "program": "dft", "known_error": "These runs use's own PAW data, which differ from the ground state's."}, "notes": ["The gradients are for atoms at rest. Vzz is the tensor's principal value of largest size. A coupling is the size of eQVzz/h, for the isotope's tabulated quadrupole moment Q (Stone, IAEA, INDC(NDS)-0833, 2021). A site's number counts its element's sites in the structure's order.", "Spin–orbit coupling is left out, which can move the gradients at and beside Pt and In. In our tests it moved some heavy elements' by next to nothing, and Bi's in Bi₂Se₃ by over half.", "We haven't compared a gradient at Pt with measurement, so the known error doesn't cover it."], "caution": "Some of these results are doubtful; see the notes after them.", "structure": {"cell": {"a": 6.849, "c": 5.54}, "sites": [["Pt", "6i", 0.2499, 0, 0.2465], ["In", "2c", "1/3", "2/3", 0], ["In", "3g", 0.5896, 0, 0.5], ["B", "1a", 0, 0, 0], ["B", "1b", 0, 0, 0.5]], "relaxed_in": "r²SCAN", "starting_structure": "a calculated one, made by putting other elements into a structure from the Materials Project or the Crystallography Open Database and relaxing it with the learned potential PET-OMat"}, "values": {"sites": {"Pt": {"Vzz_1e21_V_per_m2": 13.3, "asymmetry": 0.99}, "In1": {"Vzz_1e21_V_per_m2": 7.44, "asymmetry": 0.0, "isotope": "115In", "quadrupole_coupling_size_MHz": 139, "highest_NQR_line_MHz": 23.2}, "In2": {"Vzz_1e21_V_per_m2": -16.7, "asymmetry": 0.63, "isotope": "115In", "quadrupole_coupling_size_MHz": 311, "highest_NQR_line_MHz": 50.2}, "B1": {"Vzz_1e21_V_per_m2": -0.25, "asymmetry": 0.0, "isotope": "11B", "quadrupole_coupling_size_MHz": 0.246, "highest_NQR_line_MHz": 0.123}, "B2": {"Vzz_1e21_V_per_m2": -0.41, "asymmetry": 0.0, "isotope": "11B", "quadrupole_coupling_size_MHz": 0.398, "highest_NQR_line_MHz": 0.199}}}, "ground_state": {"method": "r²SCAN", "program": "dft", "energy_above_hull_meV_per_atom": 50, "magnetic_order": "none"}, "notes_on_the_results": {"notes": ["By Löwdin's projections in the DFT code, Pt's d orbitals hold 8.92 electrons, and dxy + dx²−y² − (dxz + dyz)/2 − dz² is −0.21, with z along the axis of Vzz. These counts move charge from anions to cations, so they compare only between sites with like neighbours, and to about 0.03 electron. A positive imbalance makes Vzz more positive, but uneven p orbitals, which aren't counted, often outweigh it.", "The gradient at Pt is what is left of large parts that cancel.", "At In1, In2, B1 and B2, a coarser mesh of k-points may change the gradient by up to a quarter, or by 0.04 × 10²¹ V/m² where it is small.", "Where the asymmetry is near 1, Vzz's sign and axis say little."]}, "run_times": {"this_property": ["r²SCAN single point with electric field gradients (13 atoms, 1,200 k-points): 61 s on 4 vCPUs (Intel Xeon).", "r²SCAN single point with electric field gradients on a coarser k-mesh as a check (13 atoms, 576 k-points): 32 s on 4 vCPUs (Intel Xeon).", "r²SCAN single point (13 atoms, 576 k-points): 48 s on 4 vCPUs (AMD EPYC).", "Together these used 9.4 vCPU-minutes."]}}